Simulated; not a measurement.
{"formula": "MgNi3B2", "space_group": "P6_422", "property": "vacancy", "of": {"defect": "B vacancy", "charge": 0}, "method": {"name": "r²SCAN supercell, relaxed in a fixed cell", "program": "dft", "known_error": "In 25 pure metals the vacancy's energy was 0.3 eV from the measured one on average and up to 1.1 eV off; no alloy or metallic compound was checked, and of magnetic compounds only two oxides, whose O vacancies were 0.3 and 0.9 eV too high."}, "notes": ["It is in a supercell of 72 atoms that repeats every 9.7 Å.", "In the compound the chemical potential of B is at most its element's, and wherever it is lower, the vacancy costs less by as much."], "structure": {"cell": {"a": 4.843, "c": 8.693}, "sites": [["Mg", "3a", 0, 0, 0], ["Ni", "3d", 0.5, 0, 0.5], ["Ni", "6f", 0.5, 0, 0.2076], ["B", "6i", 0.3868, 0.7736, 0]], "relaxed_in": "r²SCAN", "starting_structure": "a calculated one from the Materials Project"}, "values": {"formation_energy_with_its_atom_put_in_its_element_eV": 1.66, "the_same_with_no_atom_moved_eV": 1.97, "element_as": "α-rhombohedral B (space group R-3m)", "change_of_net_moment_muB": 0.0}, "ground_state": {"method": "r²SCAN", "program": "dft", "energy_above_hull_meV_per_atom": 0, "magnetic_order": "none"}, "notes_on_the_results": {"notes": ["Relaxing moves the nearest atoms: 1 B by 0.11 Å outwards; 6 Ni by between 0.09 Å inwards and 0.12 Å outwards.", "A learned potential (PET-OMat) gave DFT its first guess, and found no other low minimum by pushing the atoms around this vacancy."]}, "run_times": {"this_property": ["The learned potential PET-OMat, relaxations of a supercell with a vacancy (71 atoms, 1 defect position): 22 s on 16 vCPUs (Intel Xeon).", "r²SCAN relaxation in a fixed cell, 2 runs (3×3×3 k-mesh, 4 steps): 45 s (71 atoms) and 55 s (72 atoms) on 16 vCPUs (AMD EPYC).", "r²SCAN single point, 5 runs: from 31 s (71 atoms, 3×3×3 k-mesh) to 2.6 min (71 atoms, 192 k-points) on 16 vCPUs (AMD EPYC), summing to 6.6 min.", "r²SCAN single point (18 atoms, 108 k-points): 14 s on 4 vCPUs (AMD EPYC).", "Together these used 2.3 vCPU-hours.", "Its runs, timed or not, include those on the perfect crystal, but not any shared ones behind its element's energy."]}}